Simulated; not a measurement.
{"formula": "Na2SrGeS4", "space_group": "R3c", "property": "the gap, split-off energies, and Rashba and valley splittings of an insulator", "method": {"name": "a study of the band edges with spin–orbit coupling, starting from the crystal as relaxed in r²SCAN", "program": "dft", "settings": {"functional": "r2SCAN"}, "run_in": "r²SCAN with spin–orbit coupling", "as_run": ["The DFT code calculated the crystal again in r²SCAN with spin–orbit coupling, self-consistently and with no atom moved."], "in_general": "The DFT code finds the band edges self-consistently with spin–orbit coupling, on the ground state's structure. A Rashba or other linear coefficient is half the slope at which the spins' branches part, from where time reversal joins them. In r²SCAN, split-off energies lie typically 5% under the measurements in Carrier and Wei (arXiv:cond-mat/0403409). One giant Rashba splitting matches Sakano's photoemission (arXiv:1205.3005). The gaps are too narrow. The DFT code gives the levels and spins. Our own scripts take their differences and slopes, and take the crystal field out of a split-off energy by Hopfield's model."}, "notes": ["The DFT code calculated the crystal again in r²SCAN with spin–orbit coupling, self-consistently and with no atom moved."], "values": {"band_gap_with_spin–orbit_coupling_in_r²SCAN_in_eV": 3.18, "split-off_energy_of_the_valence_edge_in_r²SCAN_in_eV": null, "spin_splitting_at_the_valence_edge_in_r²SCAN_in_meV": 0, "linear_coefficient_of_the_valence_edge's_spin_splitting_in_r²SCAN_in_eV_Å": 0.01, "share_of_Rashba's_pattern_in_the_valence_edge's_spins_in_r²SCAN_in_%": 0, "share_of_the_valence_edge's_spins_on_one_axis_in_r²SCAN_in_%": null, "overall_share_of_the_valence_edge's_spins_on_one_axis_in_r²SCAN_in_%": null, "split-off_energy_of_the_conduction_edge_in_r²SCAN_in_eV": null, "spin_splitting_at_the_conduction_edge_in_r²SCAN_in_meV": 0, "linear_coefficient_of_the_conduction_edge's_spin_splitting_in_r²SCAN_in_eV_Å": 0.01, "share_of_Rashba's_pattern_in_the_conduction_edge's_spins_in_r²SCAN_in_%": 0, "share_of_the_conduction_edge's_spins_on_one_axis_in_r²SCAN_in_%": null, "overall_share_of_the_conduction_edge's_spins_on_one_axis_in_r²SCAN_in_%": null, "valley_splitting_of_the_valence_edge_in_r²SCAN_in_meV": 0}, "structure": {"cell": {"a": 23.673, "c": 6.948}, "sites": [["Na", "18b", 0.0064, 0.4648, 0], ["Na", "18b", 0.0673, 0.358, 0.8134], ["Sr", "18b", 0.145, 0.0103, 0.2739], ["Ge", "18b", -0.0003, 0.191, 0.7778], ["S", "18b", 0.002, 0.2532, 0.5322], ["S", "18b", 0.0082, 0.1064, 0.6821], ["S", "18b", 0.0741, 0.2534, 0.9915], ["S", "18b", 0.1852, 0.4258, 0.6112]], "relaxed_in": "r²SCAN", "starting_structure": "a measured one from the Crystallography Open Database"}, "notes_on_the_results": {"notes": ["Band gap with the coupling: 3.18 eV, direct, at Γ, against 3.18 eV without it.", "Without the coupling, neither edge is a threefold level that lies clear of the other bands, so no split-off energy is given.", "Spins at the valence edge: the band's two branches lie within 1 meV of each other. Near Γ they have no splitting that is linear in k, or one with a coefficient under 0.05 eV Å. The fit gives about 0.007, which is too small for this tool to resolve.", "Spins at the conduction edge: the band's two branches lie within 1 meV of each other. Near Γ they have no splitting that is linear in k, or one with a coefficient under 0.05 eV Å. The fit gives about 0.006, which is too small for this tool to resolve."]}, "run_times": {"this_calculation": ["r²SCAN+SOC single point with band energies (48 atoms, 8 k-points, with a search for the band edges over many further k-points): 12 min on 16 vCPUs (Intel Xeon)."]}}